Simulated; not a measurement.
{"formula": "Ni7ZnP2", "space_group": "I4/mmm", "property": "optical response and colour of a metal", "method": {"name": "r²SCAN", "program": "dft", "known_error": "In our tests on 21 metals, its reflectance near 633 nm missed the measured one by 4 percentage points in the median, but by 19 to 28 in copper, TiN and AuAl₂, and in an earlier test by 38 in VN."}, "notes": ["The spectrum is that of independent particles, without local fields or spin–orbit coupling. The free electrons' damping isn't calculated, but taken as 0.1 eV. The transitions between bands are smeared by 0.1 eV, and their lifetimes, which would smooth peaks and dips, are left out.", "A reflectance is a flat surface's at normal incidence, and the colour is that of its mirror reflection in daylight. They and ε are means over polarisations. The film is free-standing and has that mean ε, and the sunlight is AM1.5G. The sphere is far smaller than the wavelength, and a value for a range is a mean over photon energy.", "The lowest plasmon is taken as the first energy at which ε₁ rises through zero with an ε₂ under 2, or under 5 if that zero is sharp. The strongest peak of energy loss can lie far higher. Over 8 eV ε₁ often grazes zero, so the plasmon can be many eV wide, and another zero could have counted. Its energy hasn't been tested against measurement."], "structure": {"cell": {"a": 3.606, "c": 17.512}, "sites": [["Ni", "2a", 0, 0, 0], ["Ni", "4d", 0, 0.5, 0.25], ["Ni", "8g", 0, 0.5, 0.101], ["Zn", "2b", 0, 0, 0.5], ["P", "4e", 0, 0, 0.1714]], "relaxed_in": "r²SCAN", "starting_structure": "a calculated one from the Alexandria database"}, "values": {"unscreened_plasma_energy_of_free_electrons_eV": 4.09, "least_unscreened_plasma_energy_over_polarisations_eV": 3.9, "polarisation_of_plasmon_and_onset": "along c", "lowest_plasmon_eV": 18.26, "interband_onset_eV": null, "reflectance_percent": {"450 nm": 54, "550 nm": 58, "633 nm": 59, "650 nm": 60}, "permittivity_at_633_nm": {"ε1": -5.4, "ε2": 19}, "interband_ε2": {"0.5 eV": 60, "0.75 eV": 55, "1 eV": 49, "1.25 eV": 37, "1.5 eV": 26, "2 eV": 19, "3 eV": 11, "5 eV": 5.2}, "plasmonic_quality_−ε1/ε2_at_633_nm": 0.29, "colour_CIELAB": {"L*": 81, "a*": 0, "b*": 4, "C*": 4}, "sunlight_absorbed_by_an_opaque_piece_percent": 37, "daylight_through_a_10_nm_film_percent": 25, "width_of_hyperbolic_range_eV": 0.0, "absorption_of_a_small_sphere_in_water_um2_per_um3": {"400 to 700 nm": 18, "700 to 1350 nm": 4.6}, "mean_interband_ε2_from_800_to_2500_nm": 44}, "ground_state": {"method": "r²SCAN", "program": "dft", "energy_above_hull_meV_per_atom": 21, "magnetic_order": "none"}, "notes_on_the_results": {"notes": ["The free electrons' plasma energy is 4.09 eV (3.9 across c and 4.4 along c). The plasmon is given for light polarised along c, where the crystal conducts best. That polarisation's ε₁ first rises through zero at 0.68 eV, but with an ε₂ of 43 that is too damped to count as a plasmon. The lowest zero that is sharp, or has little loss, is the plasmon at 18.26 eV.", "Up to 8 eV, the mean ε₂ of the transitions between bands has a local peak of 5.8 at 5.9 eV. For light polarised along c, the ε₂ of the transitions between bands is already over 1 at 0.3 eV, the lowest energy that is looked at, so no onset is given. A clear window, in which it stays under 1 just above the plasmon, is looked for only where the plasmon lies under 5 eV.", "At 633 nm, depending on the polarisation, it reflects 56% across c and 66% along c, a contrast of 10 points.", "The absorption of a small sphere of it in water has no strong, clear peak between 0.5 and 5 eV, but rises to 77 μm² per μm³ by 5 eV. The sphere's plasmon needs ε₁ near −3.5 and a small ε₂.", "From 7.32 eV to 7.68 eV, ε₁ is negative for one polarisation and positive for another, and that is the widest of several such stretches. But to count as hyperbolic it has to be larger in size than ε₂ in both, and no such range is 0.05 eV wide. Within that stretch it comes nearest at 7.53 eV, where ε is −0.10 + 5.3i across c and 0.11 + 5.6i along c."]}, "run_times": {"this_property": ["r²SCAN single point with independent-particle optics (10 atoms, 576 k-points, 149 bands, k·p interpolation between the k-points): 1.8 min on 4 vCPUs (AMD EPYC)."]}}